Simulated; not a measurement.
{"formula": "YMg10Ag2", "space_group": "Fmmm", "property": "Bader charges", "method": {"name": "r²SCAN, with Bader's analysis of the density", "program": "our DFT code", "known_error": "In our tests on over 100 crystals, our DFT code's and VASP's mean charges of an element differed by 0.01 e in the median, and by about 0.3 e at most, in perchlorates, where our DFT code's match a calculation with all the electrons."}, "notes": ["Sites are numbered by element in the order of the structure's list, and are given only where an element's atoms differ by 0.05 e or more.", "A Bader charge is not an oxidation state: in a salt it's usually smaller, and in an alloy it also counts how the atoms share the space.", "Our own script averages the atoms' charges, and gives any maximum of the density on a bond between two like atoms of a non-metal or metalloid to those atoms.", "Electrons between the atoms, as in an electride, count as an atom's unless the density has a maximum there."], "values": {"mean_charges_e": {"Y": 1.37, "Mg": 0.86, "Ag": -2.82}, "charges_of_unlike_sites_e": {"Mg1": 0.7, "Mg2": 0.96, "Mg3": 0.83}, "mean_basin_volumes_Å3": {"Y": 22.2, "Mg": 13.8, "Ag": 43.0}, "electrons_outside_the_atoms_per_formula_unit": 4.31}, "structure": {"cell": {"a": 5.731, "b": 14.164, "c": 14.131}, "sites": [["Y", "4a", 0, 0, 0], ["Mg", "8d", 0.25, 0, 0.25], ["Mg", "16m", 0, 0.11, 0.3975], ["Mg", "16m", 0, 0.1793, 0.1667], ["Ag", "8e", 0.25, 0.25, 0]], "relaxed_in": "r²SCAN", "starting_structure": "a calculated one from the Alexandria database"}, "ground_state": {"method": "r²SCAN", "program": "our DFT code", "energy_above_hull_meV_per_atom": 19, "magnetic_order": "none"}, "notes_on_the_results": {"notes": ["The density has maxima away from the nuclei, whose 4.31 electrons per formula unit belong to no atom.", "The basins leave out 14% of the cell, where the density is under 0.001 electrons per bohr³ or belongs to no atom."]}, "run_times": {"this_property": ["Our DFT code, r²SCAN single point with Bader charges (13 atoms, 320 k-points): 23 s on 16 vCPUs (AMD EPYC)."]}}